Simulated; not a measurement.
{"formula": "LuIr2", "space_group": "Fd-3m", "property": "relaxed structure and ground state", "method": {"name": "PBE", "program": "dft", "in_general": "The crystal is relaxed with density functional theory in a plane-wave PAW code, using PBE, a GGA functional, with spin. DFT starts from a learned potential's guess (PET-MAD or PET-OMat) where that lies near the starting structure, and from the starting structure too where the guess goes far. A few collinear magnetic orders are tried wherever a moment survives, and the relaxation keeps the starting symmetry unless such an order lowers it. All this is at 0 K, for perfectly ordered crystals, without zero-point energy, spin–orbit coupling, a Hubbard U or long-range dispersion forces."}, "values": {"volume_Å3_per_atom": 17.68, "density_g_per_cm3": 17.51, "formation_energy_eV_per_atom": -0.787, "band_gap_eV": 0.0, "magnetic_order": "none"}, "structure": {"origin_choice": 2, "cell": {"a": 7.514}, "sites": [["Lu", "8a", 0.125, 0.125, 0.125], ["Ir", "16d", 0.5, 0.5, 0.5]], "relaxed_in": "PBE", "starting_structure": "a measured one from the Crystallography Open Database", "before_relaxation": {"space_group": "Fd-3m", "origin_choice": 2, "cell": {"a": 7.453}, "sites": [["Lu", "8a", 0.125, 0.125, 0.125], ["Ir", "16d", 0.5, 0.5, 0.5]]}}, "measured": ["Measured at an unlisted temperature: a = 7.453 Å (Takano et al., Solid State Communications 61, 611, 1987; COD 1522985). The relaxed volume is 2.5% larger."], "notes_on_the_results": {"notes": ["Relaxed LuIr₂: space group Fd-3m, 6 atoms in the primitive cell, 17.68 Å³ per atom, 17.51 g/cm³", "Neighbours: Lu has 12 Ir at 3.12 Å and 4 Lu at 3.25 Å. Ir has 6 Ir at 2.66 Å and 6 Lu at 3.12 Å [icosahedron].", "Formation energy: −0.787 eV per atom, from hcp Lu (space group P6_3/mmc) and fcc Ir (space group Fm-3m).", "Magnetism: no moments. No lower state came from starting with parallel spins.", "Band gap (PBE): none, so it is a metal. The density of states at the Fermi level, averaged over about 0.1 eV, is 0.59 per eV per atom."]}, "run_times": {"this_calculation": ["PBE single point, 5 runs (6 atoms): from 3 s (5×5×5 k-mesh, spin-polarised) to 4 s (1,024 k-points) on 4 vCPUs (AMD EPYC), summing to 17 s.", "PBE relaxation (6 atoms, 7×7×7 k-mesh, 5 steps): 11 s on 4 vCPUs (AMD EPYC).", "PBE single point with band energies (6 atoms, 432 k-points, bands at 83 k-points): 5 s on 4 vCPUs (AMD EPYC).", "Together these used 2.2 vCPU-minutes."]}}